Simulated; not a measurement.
{"formula": "SiSe2", "space_group": "I-42d", "property": "doping limits", "method": {"name": "r²SCAN+rVV10 supercells of the charged native defects, at one k-point, corrected for their size, and set against HSE06's band edges", "program": "VASP 6.6.1, with our DFT code for the band edges and the permittivity, and pydefect 0.10.1 for the correction", "known_error": "Where two crystals' limits differed by 0.75 eV or more, the one with the lower value had reached the higher measured carrier density in 26 of 26 p-type pairs, mostly against three oxides, and 36 of 47 n-type ones, and in wide gaps the limits can be too hopeful by 0.7 eV or more."}, "notes": ["The limits are from vacancies of Si and Se; interstitial Si and Se; the antisites Se on Si and Si on Se. Net charges are in brackets, with any spin. With its electrons paired, each is taken at its usual charges. Unpaired electrons are tried where one of those states has a level for them. A listed state needn't be the defect's stable one anywhere in the gap, and at a high charge may include carriers that the host traps beside it. The supercell has 48 atoms, and its images lie 11.6 Å apart. There, at one mean-value k-point, away from Γ, VASP relaxed 19 defect structures with PBEsol, and then, with r²SCAN+rVV10, each defect's best at each charge that it held. A relaxation stops, often at its first step in the second functional, once it is predicted to gain under 4 meV more in the first or 8 meV in the second, and that gain is counted. One that runs out of steps may have up to 50 meV left. The size correction (after Kumagai and Oba) uses a static permittivity of 7.8 to 8.6 by axis.", "A limit is the Fermi level at which the first of these native defects costs nothing, and says nothing of whether a dopant dissolves or is shallow.", "The remaining notes are on the crystal's structure and ground state.", "The gap in r²SCAN+rVV10 is typically 20 to 30% too narrow, by our tests."], "caution": "Some of these results are doubtful; see the notes after them.", "values": {"host_band_gap_eV": 3.27, "p_type_limit_above_valence_band_eV": -0.44, "n_type_limit_below_conduction_band_eV": 0.05, "growth_for_these_limits": "the best for each doping", "are_only_lower_bounds": true}, "structure": {"cell": {"a": 5.784, "c": 9.17}, "sites": [["Si", "4a", 0, 0, 0], ["Se", "8d", 0.2334, 0.25, 0.125]], "relaxed_in": "r²SCAN+rVV10", "starting_structure": "a calculated one from the Alexandria database"}, "ground_state": {"method": "r²SCAN+rVV10", "program": "our DFT code", "energy_above_hull_meV_per_atom": 0, "magnetic_order": "none"}, "notes_on_the_results": {"notes": ["Aligned by the mean electrostatic potential, HSE06's valence-band top lies 0.31 eV below r²SCAN+rVV10's, and its conduction-band bottom 0.23 eV above r²SCAN+rVV10's, whose gap is 2.74 eV with the supercell's settings. The chemical potentials are bounded by the crystal's competing phases, calculated in our DFT code with r²SCAN+rVV10 at 0 K. Any lower form of its own formula is ignored.", "p-type limit: −0.44 eV, counted from the valence-band top into the gap, and so inside the band. Only with the Fermi level there would interstitial Si (4+) cost nothing. This is in the growth that favours p-type doping most, with chemical potentials, counted from the elements at 0 K, of −1.50 eV for Si and 0.00 eV for Se, in equilibrium with elemental Se.", "In that growth, with the Fermi level at the valence-band top, the formation energies, in the order in which the donors would pin it, are 1.76 eV for interstitial Si (4+), 1.02 eV for Se on Si (2+), 1.12 eV for the Se vacancy (2+), 1.80 eV for interstitial Si (3+, spin 1/2), 0.99 eV for Se on Si (+, spin 1/2) and 2.46 eV for the Se vacancy (+, spin 1/2). Where a defect costs more at a greater charge, by these energies it never takes that charge with the Fermi level in the gap. Interstitial Si (4+) has 4 Se at 2.39 Å.", "n-type limit: 0.05 eV, counted from the conduction-band bottom into the gap. With the Fermi level there, the Si vacancy (4−) costs nothing. The mean of this limit and that from DD-RSH-CAM's edge is too near zero to tell whether n-type doping is hindered. This is in the growth that favours n-type doping most, with chemical potentials, counted from the elements at 0 K, of 0.00 eV for Si and −0.75 eV for Se, in equilibrium with elemental Si.", "In that growth, with the Fermi level at the conduction-band bottom, the formation energies, in the order in which the acceptors would pin it, are −0.19 eV for the Si vacancy (4−), −0.07 eV for the Se vacancy (2−), 0.13 eV for the Si vacancy (3−, spin 1/2), 0.55 eV for Si on Se (2−), 0.56 eV for the Se vacancy (−, spin 1/2), 1.38 eV for interstitial Se (2−), 0.87 eV for Si on Se (−, spin 1/2) and 2.34 eV for interstitial Se (−, spin 1/2). Around the Si vacancy (4−), its 4 nearest Se (at first 2.29 Å away) move by under 0.05 Å on average.", "HSE06 often falls short in a gap this wide. DD-RSH-CAM, a hybrid whose exact exchange follows the crystal's screening in r²SCAN, puts the band edges 3.7 eV apart, by our DFT code and without spin–orbit coupling. With its edges in place of HSE06's, the same defects would give a p-type limit of −0.25 eV and an n-type limit of 0.27 eV. In our tests on four oxides and nitrides, published n-type limits lay within about 0.2 eV of DD-RSH-CAM's, and three p-type ones between the two hybrids'.", "Interstitial Se (3−) is left out, since it doesn't hold that charge here, and gives electrons to the conduction band or to distant atoms. Whether a defect holds a charge was tested only in PBEsol or r²SCAN, so a state that is left out might be held with the Fermi level between r²SCAN's band edge and HSE06's. The n-type limit lies beyond r²SCAN's own band edge, so such a state could pin the Fermi level sooner.", "A separate study of interstitial Se found a state at a charge of +2 that isn't counted here. In the same growth it would put the p-type limit at −0.29 eV, so the one that is given may be too hopeful.", "Another form of this crystal is 4 meV per atom lower, so this one may be unstable to a distortion that this supercell can't hold."]}, "run_times": {"this_property": ["Our DFT code, r²SCAN single point, 2 runs (6 atoms): 6 s (75 k-points) and 8 s (245 k-points) on 4 vCPUs (AMD EPYC).", "Our DFT code, r²SCAN single point with band energies, 3 runs (6 atoms, 75 k-points): from 7 s (bands at 17 k-points) to 12 s (bands at 60 k-points) on 4 vCPUs (AMD EPYC), summing to 27 s.", "Our DFT code, HSE06 single point with band energies (6 atoms, 75 k-points, bands at 4 k-points): 46 s on 16 vCPUs (Intel Xeon).", "Our DFT code, r²SCAN single point with band energies (6 atoms, 5×5×5 k-mesh, bands at 4 k-points): 12 s on 4 vCPUs (Intel Xeon).", "Our DFT code, r²SCAN DFPT Γ-point phonons, permittivity and Born charges with their ground state (6 atoms, 5×5×5 k-mesh, further k-points of its own for the field's response): 9 s on 16 vCPUs (AMD EPYC).", "pydefect, finite-size charge corrections, 33 runs: 2 to 3 s each on 4 vCPUs, summing to 85 s.", "Our DFT code, r²SCAN DFPT permittivity and Born charges with their ground state (6 atoms, 5×5×5 k-mesh, further k-points of its own for the field's response): 22 s on 4 vCPUs (Intel Xeon).", "Our DFT code, RPA@r²SCAN dielectric matrix at one q-point with its ground state (6 atoms, 4 k-points, 640 empty bands, 150 eV screening cutoff): 15 s on 16 vCPUs (Intel Xeon).", "Our DFT code, DD-RSH-CAM single point (6 atoms, 75 k-points): 30 s on 16 vCPUs (Intel Xeon).", "Our DFT code, DD-RSH-CAM's screened stand-in single point with band energies (6 atoms, 75 k-points, bands at 4 k-points): 40 s on 16 vCPUs (Intel Xeon).", "Its runs, timed or not, include those on the perfect crystal, and any on an element, but not those behind its hull of competing phases."]}}